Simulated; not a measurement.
{"property": "formation energy and charge levels of a defect in a 2D semiconductor or insulator", "host": "monolayer InSe (GaSe type)", "formula": "InSe", "defect": "Zn on a site of In beside an adatom of H", "symbol": "Zn_In–H_ad", "series": ["Atoms on a site of In, beside an adatom of H, in monolayer InSe, with what is put in changing", "Monolayers with Zn on the site of a cation beside H as an adatom, with the host changing"], "method": "Plane-wave PAW DFT in our DFT code, on a free-standing monolayer that repeats only in its plane, with no symmetry and no vibrations. r²SCAN+rVV10 made 112 rough relaxations in a cell of 36 sites at one k-point, from different sites, remade bonds, random moves and net spins, and from the lowest neutral shapes among 120 relaxations in a learned potential. The search had no starts from the learned potential PET-MAD. In 3,051 other cases its starts gave a neutral form over 0.1 eV (4% of a typical gap) below the other first starts' in 1.0%, and such a form of another defect in 2.4%. That test covered only neutral states. r²SCAN+rVV10 relaxed the lowest few at each charge in the main cell of 144 sites at Γ, and HSE06, which has no dispersion here, relaxed the lowest few of those, and each charge's shape at the next. r²SCAN+rVV10 also tried HSE06's lowest. rev-vdW-DF2 relaxed only r²SCAN+rVV10's lowest, or failing that HSE06's. Each of these three functionals has its own lattice, which is held. Forces were brought under 0.025 eV/Å. The charges from −2 to +2 were tried. The screened hybrid is a single point on HSE06's structure. It is r²SCAN with a share of exact exchange that follows the sheet's calculated screening, from 14% at short range to 100% at long range. Spin–orbit coupling is only in the values that name it, which are single points with any moment along the normal. Each listed charge's lowest state in the main cell was tested by our DFT code's search for lower electronic states. A charged cell is corrected to a lone defect by our own form of the dielectric-slab correction (after Komsa and others, Phys. Rev. X 4, 031044), with r²SCAN+rVV10's static polarisabilities and the far atoms' potentials.", "lab_check_and_known_error": "This kind missed its lab check for levels, sites and ionisation energies, and passed it for the type of doping. The levels were measured by tunnelling in Mo and W dichalcogenides on substrates, while these sheets are free, and are themselves uncertain by 0.1 to 0.35 eV. With spin–orbit shifts added, HSE06's one-electron levels missed 21 measured depths by 0.30 eV on average (14% of the gap, against a mark of 10%), mostly by being shallower, and ordered 87% of clearly different pairs rightly. Its charge transition levels missed 12 by 0.29 eV (15%), the screened hybrid's by 0.27 (14%), and both ordered only 55% rightly. HSE06 had the measured type of doping in 24 of 26 cases, and the site, shape or spin in 10 of 14, some of them measured on thicker crystals, and two hosts' ionisation energies missed by 3% on average. Before doubtful measurements were set aside those were 25 of 29, 10 of 15 and, for three hosts, 6%. No formation energy was checked against a measurement. In r²SCAN+rVV10, and mostly in Mo and W dichalcogenides, a cell about twice as large moved formation energies and levels by 0.02 eV on average (under 1% of the mean energy or gap), though a shallow carrier's can move by 0.2. In that functional VASP repeated 49 formation energies to 0.02 eV on average (0.7% of their mean size), and 99 levels to under 0.01 eV (0.3% of the gap). In 59 cases from across this kind, a search with three times the starts found an HSE06 state that was over 0.1 eV lower (4% of a typical gap) at 10 of 195 charges, by up to 0.85 eV, though at none in a Mo or W dichalcogenide.", "definitions": "A defect counts as named while its guests stay near their sites and no other atom leaves its own by most of a bond. Other defects of the same atoms, such as swaps, weren't searched in full. Charge transition levels are thermodynamic, between the lowest shapes and spins found at each charge, and include the weakly screened energy of charging a sheet in vacuum. Of the band gaps, only the screened hybrid's and G₀W₀'s have that energy too, so a level just beyond another method's edge (a negative depth) can be inside a free sheet's gap. The screened hybrid's depths can be a few tenths of an eV too large, as its gap is mostly wider than G₀W₀'s and lacks spin–orbit coupling. A substrate or a dielectric would narrow the gap, and make donors and acceptors shallower. A carrier spreads over the cell if its mean weight on the outer half of the atoms is over 60% of that on all. A charge that is only such a carrier isn't counted, and a method that doesn't hold a charge has no value for its levels. A defect that is positive at mid-gap acts as a donor, and one that is negative as an acceptor, while a neutral one may still be a deep trap. There two charges are given where a level lies within 0.1 eV, and a neutral defect's spread carrier counts as given up. The screening length is 2π times the in-plane polarisability. One-electron levels are Kohn–Sham eigenvalues above that method's valence band, aligned by the far atoms with no charge correction. They're among the ten bands on either side of the last filled one, less those that spread over the cell. Without spin or spin–orbit coupling each holds two electrons. HSE06's solid reservoirs have r²SCAN+rVV10's cells, which are scaled to its own minimum unless they hold layers, chains or molecules. In a limit that is rich in one of the host's elements, the monolayer sets the other's, and no further compound is considered. A method in which the monolayer is unstable against its elements has no such limits. Heights count from the bent sheet, and nearest atoms are in Å from the defect's middle, with z along the normal. Moments are Hirshfeld's. A small v is a vacancy.", "notes": ["In HSE06 and r²SCAN+rVV10 neutral Zn_In–H_ad is metastable, since the same atoms are lower as another defect, which is described at the end. No barrier between them was calculated, and no other neutral value is of that form.", "In HSE06 the level to the charge -2 lies well inside the conduction band, and isn't listed.", "In the screened hybrid the charge +2 isn't listed as stable, since it's the lowest only at Fermi levels where the perfect sheet itself traps carriers, or within 0.05 eV of those.", "In HSE06 the charge +1 is stable over less than 0.15 eV, which is within the method's error."], "host_values": {"lattice_constants_Å": {"HSE06": [4.039], "r²SCAN+rVV10": [4.007], "rev-vdW-DF2": [4.049]}, "bonds_in_HSE06_Å": {"In–Se": [2.65], "In–In": [2.8]}, "band_gap_eV": {"HSE06": 2.27, "screened hybrid": 3.18, "r²SCAN+rVV10": 2.07, "rev-vdW-DF2": 1.46, "r²SCAN+rVV10 with spin–orbit coupling": 2.05, "G₀W₀ from r²SCAN, on HSE06's structure": 3.02}, "valence_band_from_the_vacuum_eV": {"HSE06": -6.43, "screened hybrid": -6.95, "r²SCAN+rVV10": -6.27, "rev-vdW-DF2": -6.16, "r²SCAN+rVV10 with spin–orbit coupling": -6.24}, "static_screening_length_in_r²SCAN+rVV10_Å": 40.1, "carriers_trapped_by_the_perfect_sheet": {"about": "In the same cells and methods, the sheet with no defect was searched for a pair of holes or of electrons that traps itself, from joined atoms and broken bonds, and in HSE06 for a single carrier, from a few distortions. A positive depth means that they are lower trapped than in the band, and a negative one that the state is metastable. No barrier to trapping was calculated, and none of this was checked against a measurement.", "states": [{"carriers": "a hole", "structure_in_HSE06": "No bond is made or broken. The largest moment is 0.09 μB, on Se.", "transition": "(+1/0)", "above_the_valence_band_eV": {"HSE06": -0.24, "screened hybrid": 0.2}}, {"carriers": "two holes", "structure_in_HSE06": "One In lies 1.09 Å outwards from a site of In, with 3 Se at 2.52 Å. One In lies 1.09 Å outwards from a site of In, with 3 Se at 2.52 Å. Those two sites are 2.80 Å apart, one above the other.", "transition": "(+2/0)", "above_the_valence_band_eV": {"HSE06": -0.41, "screened hybrid": -0.05, "r²SCAN+rVV10": -0.74}}]}, "formation_energy_eV_per_formula_unit": {"HSE06": -1.29, "r²SCAN+rVV10": -1.2, "rev-vdW-DF2": -0.89}}, "formation_energy_when_neutral_eV": {"caution": "Some of these results are doubtful; see the notes after them.", "from hcp Zn, H₂ gas and solid In (I4/mmm)": {"HSE06": 0.74, "r²SCAN+rVV10": 0.89, "rev-vdW-DF2": 0.69}, "on the two limits": "They are lower bounds, since a guest's own compounds with the host's elements may form first, which can raise them by several eV.", "In-rich, with Zn from hcp Zn and H from H₂ gas": {"HSE06": 0.74, "r²SCAN+rVV10": 0.89, "rev-vdW-DF2": 0.69}, "Se-rich, with Zn from hcp Zn and H from H₂ gas": {"HSE06": -0.55, "r²SCAN+rVV10": -0.31, "rev-vdW-DF2": -0.2}, "notes_on_the_results": {"caution": ["At the charge 0 the same atoms were 0.5 eV lower as another defect, in HSE06, which isn't counted."]}}, "energy_to_part_it_into_its_two_neutral_defects_eV": {"HSE06": 1.81, "r²SCAN+rVV10": 1.74, "rev-vdW-DF2": 1.57}, "charge_with_the_Fermi_level_at_mid_gap": {"HSE06": "0", "screened hybrid": "0", "r²SCAN+rVV10": "0", "rev-vdW-DF2": "0"}, "charges_stable_within_the_gap": {"HSE06": [1, 0], "screened hybrid": [1, 0]}, "charge_transition_levels": [{"transition": "(+2/+1)", "from_the_vacuum_eV": {"HSE06": -6.58, "screened hybrid": -6.82, "r²SCAN+rVV10": -6.92, "rev-vdW-DF2": -6.86, "r²SCAN+rVV10 with spin–orbit coupling": -6.92}, "above_the_valence_band_eV": {"HSE06": -0.14, "screened hybrid": 0.13, "r²SCAN+rVV10": -0.65, "rev-vdW-DF2": -0.7, "r²SCAN+rVV10 with spin–orbit coupling": -0.68}, "below_the_conduction_band_eV": {"HSE06": 2.41, "screened hybrid": 3.05, "r²SCAN+rVV10": 2.72, "rev-vdW-DF2": 2.17, "r²SCAN+rVV10 with spin–orbit coupling": 2.73}, "notes_on_the_results": {"caution": ["In HSE06 and the screened hybrid the perfect sheet's own level for trapped holes is deeper than this one or within 0.2 eV of it, so in this step the defect holds them little better, if at all."]}}, {"transition": "(+1/0)", "caution": "Some of these results are doubtful; see the notes after them.", "from_the_vacuum_eV": {"HSE06": -6.34, "screened hybrid": -6.4, "r²SCAN+rVV10": -6.34, "rev-vdW-DF2": -6.31, "r²SCAN+rVV10 with spin–orbit coupling": -6.33}, "above_the_valence_band_eV": {"HSE06": 0.1, "screened hybrid": 0.55, "r²SCAN+rVV10": -0.07, "rev-vdW-DF2": -0.16, "r²SCAN+rVV10 with spin–orbit coupling": -0.09}, "below_the_conduction_band_eV": {"HSE06": 2.17, "screened hybrid": 2.63, "r²SCAN+rVV10": 2.14, "rev-vdW-DF2": 1.62, "r²SCAN+rVV10 with spin–orbit coupling": 2.14}, "notes_on_the_results": {"caution": ["At the charge 0 the same atoms were 0.5 eV lower as another defect, in HSE06, which isn't counted."]}}, {"transition": "(0/-1)", "caution": "Some of these results are doubtful; see the notes after them.", "from_the_vacuum_eV": {"HSE06": -3.68, "screened hybrid": -3.74, "r²SCAN+rVV10": -3.74, "r²SCAN+rVV10 with spin–orbit coupling": -3.74}, "above_the_valence_band_eV": {"HSE06": 2.75, "screened hybrid": 3.21, "r²SCAN+rVV10": 2.53, "r²SCAN+rVV10 with spin–orbit coupling": 2.5}, "below_the_conduction_band_eV": {"HSE06": -0.49, "screened hybrid": -0.03, "r²SCAN+rVV10": -0.46, "r²SCAN+rVV10 with spin–orbit coupling": -0.45}, "notes_on_the_results": {"caution": ["At the charge -1 the carrier is lower when spread over the cell in HSE06, where a higher state that holds it is counted. At the charge 0 the same atoms were 0.5 eV lower as another defect, in HSE06, which isn't counted. At the charge -1 the same atoms were 0.4 eV lower as another defect, in r²SCAN+rVV10's rough search, which isn't counted."]}}], "agreement_of_the_methods": "HSE06, r²SCAN+rVV10 and rev-vdW-DF2 agree on the sign of the formation energy from the elements, and span 0.20 eV, or 22% of the largest. HSE06, screened hybrid, r²SCAN+rVV10 and rev-vdW-DF2 agree on its charge at mid-gap. From the vacuum, the 4 functionals' (+2/+1) levels span 0.34 eV, or 15% of HSE06's gap. From the vacuum, the 4 functionals' (+1/0) levels span 0.09 eV, or 4% of HSE06's gap. From the vacuum, the 3 functionals' (0/-1) levels span 0.06 eV, or 3% of HSE06's gap.", "states": [{"charge": 2, "method": "HSE06", "net_spin_μB": 0, "structure": "One Zn lies 1.14 Å outwards and 0.29 Å sideways from a site of In, with 3 Se at 2.34 (×2) and 2.55 Å. From it, that site's other neighbours are 1 In at 4.92 Å. One H lies 1.11 Å beyond the sheet's outer plane of atoms, in line with a site of Se along the normal, with 1 Se at 1.47 Å. The Zn and the H are 3.11 Å apart.", "Bader_charges_e": ["Zn +0.80", "H -0.00"], "one_electron_levels_in_the_gap_eV": {"HSE06": ["2.02: empty, 56% on Se, 43% on In", "2.26: empty, 47% on Se, 45% on In, 6% on Zn"], "r²SCAN+rVV10 with spin–orbit coupling": ["1.60 (×2): empty", "1.87 (×2): empty"]}, "charge_correction_eV": 2.79, "nearest_atoms": ["Zn 1.24 0.72 2.43", "H -1.24 -0.72 3.64", "Se -0.96 -0.55 2.21", "Se 0.99 3.02 2.71", "Se 3.11 -0.66 2.71", "In -1.01 -3.21 1.30", "In -3.29 0.73 1.31", "In 1.02 0.59 -2.48", "Se -3.05 -4.09 2.64", "Se -5.07 -0.60 2.65", "In 5.09 0.61 1.45", "In 3.07 4.10 1.45", "In -1.08 4.08 1.41", "In 2.99 -2.97 1.41"]}, {"charge": 1, "method": "HSE06", "net_spin_μB": 1, "structure": "One Zn lies 0.21 Å outwards and 0.26 Å sideways from a site of In, with 3 Se at 2.40 (×2) and 2.58 Å and 1 In at 2.92 Å. One H lies 0.96 Å beyond the sheet's outer plane of atoms, in line with a site of Se along the normal, with 1 Se at 1.47 Å. The Zn and the H are 3.26 Å apart.", "largest_moments_μB": ["In 0.27", "Zn 0.14", "Se 0.12", "Se 0.12", "Se 0.09", "Se 0.09", "Se 0.09"], "Bader_charges_e": ["Zn +0.65", "H -0.02"], "one_electron_levels_in_the_gap_eV": {"HSE06": ["0.87: down, empty, 51% on Se, 32% on In, 16% on Zn"], "r²SCAN+rVV10 with spin–orbit coupling": ["0.37: empty"]}, "charge_correction_eV": 0.7, "nearest_atoms": ["Zn 1.12 0.65 1.58", "H -1.12 -0.65 3.56", "Se -1.07 -0.62 2.09", "Se 0.89 2.84 2.51", "Se 2.90 -0.65 2.51", "In 0.96 0.55 -1.33", "In -1.12 -3.29 1.32", "In -3.40 0.68 1.31", "In 2.97 4.05 1.40", "In 4.99 0.54 1.40", "In -1.17 4.04 1.37", "In 2.91 -3.03 1.38"], "next_states_found": [{"higher_by_eV": {"HSE06": 0.16}, "net_spin_μB": 1, "structure": "One Zn lies 0.33 Å outwards from a site of In, with 3 Se at 2.42 Å and 1 In at 2.91 Å. One H lies 0.94 Å beyond the sheet's outer plane of atoms, in line with a site of Se along the normal, with 1 Se at 1.47 Å. The Zn and the H are 5.77 Å apart."}, {"higher_by_eV": {"HSE06": 0.75}, "net_spin_μB": 1, "structure": "One In lies 1.95 Å outwards and 0.05 Å sideways from a site of In, with 3 Se at 2.65 (×2) and 2.68 Å. One Zn lies 1.01 Å outwards and 0.29 Å sideways from a site of In, with 3 Se at 2.34 (×2) and 2.54 Å. One H lies 1.02 Å beyond the sheet's outer plane of atoms, in line with a site of Se along the normal, with 1 Se at 1.47 Å. The two sites are 2.80 Å apart, one above the other. The Zn and the H are 3.09 Å apart."}]}, {"charge": 0, "method": "HSE06", "net_spin_μB": 0, "structure": "One Zn lies 0.05 Å outwards and 0.34 Å sideways from a site of In, with 3 Se at 2.47 (×2) and 2.69 Å and 1 In at 2.63 Å. One H lies 1.04 Å beyond the sheet's outer plane of atoms, in line with a site of Se along the normal, with 1 Se at 1.47 Å. The Zn and the H are 3.58 Å apart.", "Bader_charges_e": ["Zn +0.58", "H -0.03"], "one_electron_levels_in_the_gap_eV": {"HSE06": ["0.14: filled, 63% on Se, 28% on In, 8% on Zn"], "r²SCAN+rVV10 with spin–orbit coupling": ["0.03 (×2): filled", "0.16 (×2): filled"]}, "nearest_atoms": ["Zn 1.22 0.71 1.44", "H -1.22 -0.71 3.64", "Se -1.01 -0.58 2.19", "Se 0.96 2.83 2.65", "Se 2.93 -0.59 2.65", "In 0.99 0.57 -1.18", "In -1.08 -3.17 1.29", "In -3.29 0.65 1.29", "In 2.94 4.03 1.41", "In 4.96 0.53 1.41", "In -1.03 4.00 1.39", "In 2.95 -2.89 1.39", "Se -3.11 -4.13 2.65", "Se -5.13 -0.63 2.65"], "next_states_found": [{"higher_by_eV": {"HSE06": 0.14}, "net_spin_μB": 0, "structure": "One Zn lies 0.14 Å outwards and 0.07 Å sideways from a site of In, with 3 Se at 2.49 (×2) and 2.51 Å and 1 In at 2.66 Å. One H lies 1.09 Å beyond the sheet's outer plane of atoms, in line with a site of Se along the normal, with 1 Se at 1.47 Å. The Zn and the H are 5.82 Å apart."}]}, {"charge": -1, "method": "HSE06", "net_spin_μB": 1, "structure": "One Zn lies 0.14 Å outwards and 0.10 Å sideways from a site of In, with 3 Se at 2.50 (×2) and 2.57 Å and 1 In at 2.65 Å. One H lies 1.22 Å beyond the sheet's outer plane of atoms, leaning from its nearest atom, with 1 Se at 1.50 Å. Of the host's atoms, these have drawn apart: In–Se from 2.65 to 3.15 Å. The Zn and the H are 3.10 Å apart.", "largest_moments_μB": ["In 0.33", "In 0.13", "Se 0.08", "Se 0.07", "H 0.06", "Se 0.06"], "Bader_charges_e": ["Zn +0.61", "H -0.07"], "one_electron_levels_in_the_gap_eV": {"HSE06": ["0.09: up, filled, 65% on Se, 35% on In", "0.29: up, filled, 60% on Se, 29% on In, 10% on Zn", "1.51: up, filled, 56% on In, 37% on Se, 6% on H", "0.02: down, filled, 65% on Se, 34% on In", "0.10: down, filled, 65% on Se, 35% on In", "0.30: down, filled, 60% on Se, 29% on In, 10% on Zn"], "r²SCAN+rVV10 with spin–orbit coupling": ["0.02: filled", "0.09 (×2): filled", "0.31 (×2): filled", "1.41: filled"]}, "charge_correction_eV": 0.67, "nearest_atoms": ["Zn 0.41 0.93 1.61", "H -0.41 -0.93 3.95", "Se -1.37 -0.33 2.97", "In 0.25 0.93 -1.04", "Se 2.36 -0.19 2.69", "Se 0.30 3.21 2.66", "In -1.65 -2.52 1.49", "Se 0.35 -3.77 2.70", "In 4.35 0.94 1.43", "In 2.29 4.40 1.43", "In 2.35 -2.51 1.46", "In -1.69 4.36 1.40", "In -3.73 0.92 1.31"], "next_states_found": [{"higher_by_eV": {"HSE06": 0.06}, "net_spin_μB": 1, "structure": "One Zn lies 0.18 Å sideways from a site of In, with 3 Se at 2.49 (×2) and 2.60 Å and 1 In at 2.63 Å. One H lies 1.01 Å beyond the sheet's outer plane of atoms, in line with a site of Se along the normal, with 1 Se at 1.47 Å. Of the host's atoms, these have drawn apart: In–Se from 2.65 to 3.13 Å. The Zn and the H are 3.31 Å apart."}]}], "lowest_neutral_shapes_of_the_search": [{"method": "r²SCAN+rVV10, roughly, in the small cell", "above_the_lowest_eV": 0.0, "net_spin_μB": 0, "structure": "One Zn lies 0.05 Å outwards and 0.34 Å sideways from a site of In, with 3 Se at 2.45 (×2) and 2.61 Å and 1 In at 2.59 Å. One H lies 1.04 Å beyond the sheet's outer plane of atoms, in line with a site of Se along the normal, with 1 Se at 1.47 Å. The Zn and the H are 3.50 Å apart."}, {"method": "r²SCAN+rVV10, roughly, in the small cell", "above_the_lowest_eV": 0.17, "net_spin_μB": 0, "structure": "One Zn lies 0.12 Å outwards and 0.09 Å sideways from a site of In, with 3 Se at 2.47 Å and 1 In at 2.62 Å. One H lies 1.09 Å beyond the sheet's outer plane of atoms, in line with a site of Se along the normal, with 1 Se at 1.47 Å. The Zn and the H are 5.75 Å apart."}, {"method": "r²SCAN+rVV10, roughly, in the small cell", "above_the_lowest_eV": 0.25, "net_spin_μB": 0, "structure": "One Zn lies 0.18 Å inwards and 0.56 Å sideways from a site of In, with 2 Se at 2.43 Å and 1 In at 2.56 Å. From it, that site's other neighbours are 1 Se at 3.66 Å. One H lies 1.15 Å outwards and 1.24 Å sideways from a site of In, with 1 Se at 1.48 Å. The Zn and the H are 2.25 Å apart."}, {"method": "r²SCAN+rVV10, roughly, in the small cell", "above_the_lowest_eV": 0.41, "net_spin_μB": 0, "structure": "One Zn lies 0.34 Å outwards from a site of In, with 3 Se at 2.45 (×2) and 2.46 Å and 1 In at 2.64 Å. One H lies 0.22 Å beyond the sheet's outer plane of atoms, leaning from its nearest atom, with 1 Se at 1.48 Å. Of the host's atoms, these have drawn apart: In–Se from 2.64 to 3.71 Å. The Zn and the H are 4.78 Å apart."}], "the_same_neutral_atoms_as_another_defect": {"lower_by_eV": {"HSE06": 0.54, "r²SCAN+rVV10": 0.54}, "method": "HSE06", "net_spin_μB": 0, "structure": "One Zn lies 0.50 Å outwards from a site of In, with 1 H at 1.79 Å and 3 Se at 2.45 Å. From it, that site's other neighbours are 1 In at 3.60 Å. One H lies 1.29 Å inwards from a site of In, with 1 Zn at 1.79 Å and 1 In at 1.81 Å. The Zn and the H are 1.80 Å apart."}, "run_times": ["r²SCAN+rVV10 single point in our DFT code (36 atoms): 12 s on 4 vCPUs (AMD EPYC).", "r²SCAN+rVV10 rough relaxations of the search, up to eight in turn, in our DFT code, 18 runs (37 atoms): 55 to 1,416 s each on 4 vCPUs (AMD EPYC 9755).", "relaxations with a learned potential, and not DFT (37 atoms): 7 s on one shared H100.", "r²SCAN+rVV10 single point in our DFT code, 5 runs (144 to 145 atoms): 93 to 233 s each on 16 vCPUs (AMD EPYC, AMD EPYC 9755).", "r²SCAN+rVV10 relaxation in our DFT code, 10 runs (145 atoms): 312 to 702 s each on 16 vCPUs (AMD EPYC 9755, Intel Xeon 6975P-C).", "r²SCAN+rVV10 relaxation in our DFT code, in which at least one calculation stopped for want of memory, 6 runs (145 atoms): 197 to 303 s each on 16 vCPUs (AMD EPYC 9755, Intel Xeon 6975P-C).", "r²SCAN+rVV10 relaxation in our DFT code, 6 runs (145 atoms): 22 to 42 s each on one H100.", "HSE06 single point in our DFT code (144 atoms): 19 s on one H100.", "HSE06 relaxation in our DFT code, 20 runs (145 atoms): 20 to 52 s each on one H100.", "r²SCAN+rVV10 search for a lower electronic state in our DFT code, in which at least one calculation stopped for want of memory, 8 runs (145 atoms): 205 to 426 s each on 16 vCPUs (AMD EPYC 9755, Intel Xeon 6975P-C).", "r²SCAN+rVV10 search for a lower electronic state in our DFT code, 8 runs (145 atoms): 19 to 27 s each on one H100.", "HSE06 search for a lower electronic state in our DFT code, 7 runs (145 atoms): 71 to 93 s each on one H100.", "screened hybrid single point in our DFT code (144 atoms): 60 s on one H200.", "screened hybrid single point with a search for a lower electronic state in our DFT code, 5 runs (145 atoms): 95 to 260 s each on one H100.", "rev-vdW-DF2 single point in our DFT code (144 atoms): 96 s on 16 vCPUs (AMD EPYC).", "rev-vdW-DF2 relaxation with a search for a lower electronic state in our DFT code, 5 runs (145 atoms): 322 to 1,743 s each on 16 vCPUs (AMD EPYC 9755, Intel Xeon 6975P-C).", "r²SCAN+rVV10 spin–orbit single point in our DFT code (144 atoms): 19 s on one H200.", "r²SCAN+rVV10 spin–orbit single point with a search for a lower electronic state in our DFT code, 5 runs (145 atoms): 21 to 75 s each on one H100.", "r²SCAN+rVV10 single point in our DFT code, in which at least one calculation stopped for want of memory, 2 runs (145 atoms): 238 to 248 s each on 16 vCPUs (AMD EPYC 9755).", "r²SCAN+rVV10 single point in our DFT code, 2 runs (145 atoms): 17 to 18 s each on one H100."]}